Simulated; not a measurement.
{"formula": "Ba8NiPdAu2", "space_group": "P2/m", "property": "surface energy and work function", "of": {"face": "(0 1 0)", "termination": "half a plane of Ba2Pd, with Ba2Au at 2.41 Å beneath it as cut"}, "method": {"name": "r²SCAN on a slab", "program": "dft", "known_error": "In our r²SCAN tests, work functions were 0.2 eV too low on average and up to 0.7 (37 faces of 16 crystals), and five elements' mean surface energies within 21% of measurement; compounds' are untested."}, "notes": ["The surface stress is rough: in our test on one face of a metal, it went from 0.8 to 1.9 N/m with the mesh and the thickness.", "The cut leaves half of one plane on each side, and a face that ends in a whole plane can have very different values.", "The cut breaks 3.4 Ba–Au (3.26 Å) and 3.4 Ba–Pd (3.20 Å) bonds per nm², for the two new faces together.", "The slab is bare and stoichiometric. A learned potential (PET-OMat) chose its cut and starting positions, from which r²SCAN relaxed it. A reconstruction may have been missed, and no other thickness was tried.", "The values leave out spin–orbit coupling."], "values": {"surface_energy_J_per_m2": 0.51, "work_function_eV": 2.21, "tensile_surface_stress_averaged_over_directions_N_per_m": 0.2, "outer_atoms_move_out_from_slab_middle_A": {"Ba": -0.13, "Pd": -0.42}}, "structure": {"cell": {"a": 7.611, "b": 9.502, "c": 7.669, "beta": 90.23}, "sites": [["Ba", "2m", 0.2818, 0, 0.2973], ["Ba", "2n", 0.2866, 0.5, 0.3021], ["Ba", "4o", 0.2007, 0.245, 0.8137], ["Ni", "1a", 0, 0, 0], ["Pd", "1b", 0, 0.5, 0], ["Au", "2l", 0.5, 0.2481, 0.5]], "relaxed_in": "r²SCAN", "starting_structure": "a calculated one from the Alexandria database", "slab": {"atoms": 48, "thickness_A": 19.0, "surface_cell": {"a": 7.67, "b": 15.22, "gamma": 89.8}}}, "ground_state": {"method": "r²SCAN", "program": "dft", "energy_above_hull_meV_per_atom": 27, "magnetic_order": "none"}, "notes_on_the_results": {"notes": ["Another cut of this face gives 0.48 J/m², as the mean of its two sides."]}, "run_times": {"this_property": ["The learned potential PET-OMat, first guess at the structure, which DFT may not use (12 atoms): 9 s on 4 vCPUs (AMD EPYC).", "The learned potential PET-OMat, screening and relaxations of candidate slabs, 3 runs (at most 112 atoms): from 58 s (1 face) to 3.0 min (14 faces) on 16 vCPUs, summing to 5.4 min.", "r²SCAN relaxation in a fixed cell, 7 runs (cell with vacuum): from 66 s (24 atoms, 25 k-points, 4 steps) to 2.9 min (48 atoms, 12 k-points, 7 steps) on 16 vCPUs (AMD EPYC), summing to 11 min.", "r²SCAN single point, 12 runs: from 38 s (12 atoms, 432 k-points) to 3.5 min (48 atoms, 24 k-points, cell with vacuum) on 16 vCPUs, summing to 18 min.", "Together these used 9.1 vCPU-hours.", "These runs were for 7 cuts of its faces together."]}}